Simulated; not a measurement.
{"formula": "CuCo5Te8", "space_group": "F-43m", "property": "plasma frequency and Fermi velocity", "method": {"name": "r²SCAN", "program": "The DFT code and BoltzTraP2 26.3.1", "known_error": "In our tests on 28 metals, its plasma frequencies missed the measured ones by 13% in the median and were mostly too high, most of all in the magnets Fe and FeSn, at 1.7 and 2.6 times the measured."}, "notes": ["BoltzTraP2 interpolated the bands from 35 irreducible k-points. The sums over the Fermi surface are at 300 K, without spin–orbit coupling. The plasma frequency is Drude's, unscreened. All electrons are taken to have one mean free path λ, which isn't calculated. Correlations that make electrons heavier are left out.", "These are the figures of the magnetic order that is given, and can change much with that order.", "The remaining notes are on the crystal's structure and ground state.", "r²SCAN can give a metal moments that are too large, or that the real one lacks, and can choose the wrong order.", "r²SCAN puts the magnetic metals Cr, Fe and Co too low in energy beside many of their compounds, so this crystal's energy above the hull may be too high."], "values": {"plasma_frequency_eV": 2.18, "rms_fermi_velocity_1e5_m_per_s": 4.4, "resistivity_times_mean_free_path_1e-16_ohm_m2": 49.8, "spin_polarisation_of_current_percent": 96}, "structure": {"cell": {"a": 10.702}, "sites": [["Cu", "4a", 0, 0, 0], ["Co", "4c", 0.25, 0.25, 0.25], ["Co", "16e", 0.6255, 0.6255, 0.6255], ["Te", "16e", 0.386, 0.386, 0.386], ["Te", "16e", 0.8625, 0.8625, 0.8625]], "relaxed_in": "r²SCAN", "starting_structure": "a calculated one, made by putting other elements into a structure from the Materials Project or the Crystallography Open Database and relaxing it with the learned potential PET-OMat"}, "ground_state": {"method": "r²SCAN", "program": "dft", "energy_above_hull_meV_per_atom": 28, "magnetic_order": "ferromagnetic"}, "notes_on_the_results": {"notes": ["The mean plasma frequency is 2.16 eV for the majority spin and 0.30 eV for the minority spin, which add in squares. In these sums the two spins have 0.16 and 0.04 states per eV and atom, with root-mean-square velocities of 4.87 and 1.35 × 10⁵ m/s. With one relaxation time, the current's spin polarisation is 96%, in favour of the majority spin."]}, "run_times": {"this_property": ["r²SCAN single point with band energies, 3 runs (14 atoms, 7×7×7 k-mesh, spin-polarised): from 25 s (bands at 35 k-points) to 2.3 min (bands at 320 k-points) on 16 vCPUs, summing to 3.5 min.", "BoltzTraP2, band interpolation and Boltzmann transport, 2 runs (14 atoms): 5 s (10 bands, 16 irreducible k-points) and 6 s (11 bands, 35 irreducible k-points) on 4 vCPUs (Intel Xeon).", "Together these used 56 vCPU-minutes."]}}